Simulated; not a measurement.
{"formula": "Mg2Ni2Sn", "space_group": "C2/c", "property": "Bader charges", "method": {"name": "r²SCAN, with Bader's analysis of the density", "program": "our DFT code", "known_error": "In our tests on over 100 crystals, our DFT code's and VASP's mean charges of an element differed by 0.01 e in the median, and by about 0.3 e at most, in perchlorates, where our DFT code's match a calculation with all the electrons."}, "notes": ["A Bader charge is not an oxidation state: in a salt it's usually smaller, and in an alloy it also counts how the atoms share the space.", "Our own script averages the atoms' charges, and gives any maximum of the density on a bond between two like atoms of a non-metal or metalloid to those atoms.", "Electrons between the atoms, as in an electride, count as an atom's unless the density has a maximum there.", "The values leave out spin–orbit coupling."], "structure": {"cell": {"a": 9.143, "b": 5.072, "c": 7.385, "beta": 104.09}, "sites": [["Mg", "8f", 0.1566, 0.1479, 0.152], ["Ni", "8f", 0.135, 0.3532, 0.4958], ["Sn", "4e", 0, 0.6702, 0.25]], "relaxed_in": "r²SCAN", "starting_structure": "a calculated one from the Alexandria database"}, "values": {"mean_charges_e": {"Mg": 1.57, "Ni": -1.22, "Sn": -0.71}, "mean_basin_volumes_Å3": {"Mg": 6.3, "Ni": 21.5, "Sn": 27.3}}, "ground_state": {"method": "r²SCAN", "program": "our DFT code", "energy_above_hull_meV_per_atom": 59, "magnetic_order": "none"}, "notes_on_the_results": {"notes": ["The remaining notes are on the crystal's structure and ground state.", "Another structure of this formula, one from Alexandria in space group Immm, lies 6 meV per atom below the crystal."]}, "run_times": {"this_property": ["Our DFT code, r²SCAN single point with Bader charges (10 atoms, 576 k-points): 13 s on 16 vCPUs (AMD EPYC)."]}}